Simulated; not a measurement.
{"material": "amorphous Si₂Ta₂O₉ on InGaP₂", "family": "amorphous insulators on silicon, germanium and other cubic channels", "design": {"channel": "InGaP2", "host": "Ta", "guest": "Si", "share": 0.5, "nitrogen": 0}, "what": "one periodic stack of amorphous Si₂Ta₂O₉ and InGaP₂(001), with two interfaces", "formula": "Ga24In24Ta20O102P40Si20", "method": "A stack is periodic, with two abrupt interfaces on InGaP₂(001), and has no native oxide, interlayer, hydrogen or fixed charge. Both of the channel's faces end in Ga and In. The insulator has just enough extra anions to take the electrons of the faces' cut bonds. The channel is an unstrained, ordered cell of eight atoms, and not a random alloy. The insulator was melted and quenched between the faces by the learned potential PET-MAD, with every mass set to 25 u, under restraints that keep the channel whole, its back bonds free of anions, the anions apart and the film unpolarised. Then r²SCAN relaxed it for up to about eight steps at one k-point, with the channel's inner planes held, and lined up the two sides by the potentials at their atoms. The insulator's edges are medians over 6 cells of the glass alone, which PET-MAD quenched and r²SCAN relaxed. They are from PBE0 with 1/ε∞ of exact exchange, in one snapshot of PET-MAD's zero-point and 300 K vibrations. The channel's edges are HSE06's at r²SCAN's lattice, with the valence edge raised as spin–orbit coupling raises r²SCAN's. The code is our DFT code, but for the channel's lattice and spin–orbit shift and the glass's ε∞, which are VASP's.", "check_against_measurements": {"summary": "This method failed its check, against internal photoemission from one group on 12 channels and photoemission from seven groups on silicon. Between channels, a change in the insulator's conduction edge over the channel's valence edge was 0.68 eV off (root mean square), where 0.5 was allowed and predicting no change gives 0.70. A change of insulator was 0.69 eV off for electrons, against 0.64, and 0.87 for holes, against 0.92. Without silica, both were about twice as far off as predicting no change. Against internal photoemission, the conduction edges of insulators other than silica lay 0.5 eV too low on silicon, on average, and 0.5 eV too high on germanium. Barriers for holes were 0.7 eV too high on average, and Al₂O₃'s and HfO₂'s on silicon 0.9 to 2.3 eV too high. Nine of the alloy channels weren't compared, SiGe among them. The channel's gap, which the barrier for electrons subtracts, is unchecked, as are the density, the permittivity and the bonds.", "properties": {}}, "caveats": ["The potential feels no long-range field, and it sets where the ions near the interface end up, and so the interface's dipole. Melting eight pairs again in r²SCAN moved their mean barriers by up to 0.7 eV, and the standard errors leave that out.", "A stack has a gap if r²SCAN gives it over 0.3 eV at its one k-point. The others are averaged in, and the mean is unsound if they are the majority.", "By our own rule, a cell is partly crystallised if its cations' strongest Bragg peak is over half a perfect crystal's. Glassy ones have 0.15 to 0.4 of it, and some lie between.", "The hybrid's gaps of these glasses can miss those of real films by about 2 eV either way. Silica's is 9.9 eV against a measured 8.9 (Afanas'ev and Stesmans, 2000)."], "this_stack": {"electron_barrier_ev": 2.287, "hole_barrier_ev": 2.729, "r2scan_gap_at_one_k_point_ev": 1.91}, "mean_of_all_stacks": {"electron_barrier_ev": 1.655, "hole_barrier_ev": 3.36, "percent_with_a_gap": 100.0}, "partly_crystallised": false, "strongest_bragg_peak_of_the_cations": 0.218, "mean_atom_of_the_channel_faces": {"bonds_to_insulator_anions": 2.188, "bonds_to_insulator_cations": 0.25, "bonds_along_the_face": 0.0, "share_with_under_four_bonds": 0.062}, "largest_force_left_ev_angstrom": 0.113, "quench_ps": 13.8, "structure_from_learned_potential": {"lattice_angstrom": [[11.355, 0.0, 0.0], [0.0, 11.355, 0.0], [0.0, 0.0, 33.337]], "sites_fractional": [["Ga", 0.0104, 0.0061, 0.4252], ["In", 0.2393, 0.2502, 0.4293], ["Ga", 0.9849, 0.5143, 0.417], ["In", 0.2611, 0.7714, 0.438], ["Ga", 0.4984, 0.9946, 0.4173], ["In", 0.8133, 0.2615, 0.4354], ["Ga", 0.4944, 0.4981, 0.41], ["In", 0.7893, 0.7962, 0.431], ["P", 0.1128, 0.3805, 0.3841], ["P", 0.3841, 0.1372, 0.3849], ["P", 0.1258, 0.8731, 0.3854], ["P", 0.3838, 0.6464, 0.3809], ["P", 0.6334, 0.3632, 0.388], ["P", 0.8937, 0.1306, 0.3815], ["P", 0.6235, 0.8699, 0.3823], ["P", 0.879, 0.6472, 0.3805], ["Ga", 0.0028, 0.2553, 0.3394], ["In", 0.2519, 0.0017, 0.3416], ["Ga", 0.0086, 0.757, 0.3402], ["In", 0.2535, 0.5078, 0.3413], ["Ga", 0.5066, 0.254, 0.3415], ["In", 0.752, 0.0044, 0.3409], ["Ga", 0.5053, 0.754, 0.3387], ["In", 0.7506, 0.5022, 0.3415], ["P", 0.1144, 0.125, 0.298], ["P", 0.3856, 0.375, 0.298], ["P", 0.1144, 0.625, 0.298], ["P", 0.3856, 0.875, 0.298], ["P", 0.6144, 0.125, 0.298], ["P", 0.8856, 0.375, 0.298], ["P", 0.6144, 0.625, 0.298], ["P", 0.8856, 0.875, 0.298], ["Ga", 0.0, 0.0, 0.2555], ["In", 0.25, 0.25, 0.2555], ["Ga", 0.0, 0.5, 0.2555], ["In", 0.25, 0.75, 0.2555], ["Ga", 0.5, 0.0, 0.2555], ["In", 0.75, 0.25, 0.2555], ["Ga", 0.5, 0.5, 0.2555], ["In", 0.75, 0.75, 0.2555], ["P", 0.1144, 0.375, 0.2129], ["P", 0.3856, 0.125, 0.2129], ["P", 0.1144, 0.875, 0.2129], ["P", 0.3856, 0.625, 0.2129], ["P", 0.6144, 0.375, 0.2129], ["P", 0.8856, 0.125, 0.2129], ["P", 0.6144, 0.875, 0.2129], ["P", 0.8856, 0.625, 0.2129], ["Ga", 0.0, 0.25, 0.1703], ["In", 0.25, 0.0, 0.1703], ["Ga", 0.0, 0.75, 0.1703], ["In", 0.25, 0.5, 0.1703], ["Ga", 0.5, 0.25, 0.1703], ["In", 0.75, 0.0, 0.1703], ["Ga", 0.5, 0.75, 0.1703], ["In", 0.75, 0.5, 0.1703], ["P", 0.1144, 0.125, 0.1277], ["P", 0.3856, 0.375, 0.1277], ["P", 0.1144, 0.625, 0.1277], ["P", 0.3856, 0.875, 0.1277], ["P", 0.6144, 0.125, 0.1277], ["P", 0.8856, 0.375, 0.1277], ["P", 0.6144, 0.625, 0.1277], ["P", 0.8856, 0.875, 0.1277], ["Ga", 0.0011, 0.0012, 0.0846], ["In", 0.2531, 0.2477, 0.0829], ["Ga", 0.0076, 0.4926, 0.0878], ["In", 0.2499, 0.7571, 0.0829], ["Ga", 0.5027, 0.997, 0.0848], ["In", 0.7542, 0.2427, 0.0859], ["Ga", 0.4957, 0.5047, 0.0879], ["In", 0.7496, 0.7489, 0.0841], ["P", 0.1124, 0.3742, 0.0423], ["P", 0.3874, 0.1138, 0.0395], ["P", 0.1142, 0.8844, 0.0387], ["P", 0.3889, 0.6235, 0.0418], ["P", 0.6136, 0.3799, 0.0491], ["P", 0.8784, 0.1126, 0.0406], ["P", 0.6077, 0.869, 0.0417], ["P", 0.8987, 0.6194, 0.0488], ["Ga", 0.9797, 0.2547, 0.002], ["In", 0.2433, 0.0003, 0.9898], ["Ga", 0.0001, 0.7398, 0.0011], ["In", 0.2196, 0.5334, 0.0031], ["Ga", 0.5187, 0.2425, 0.0091], ["In", 0.7676, 0.9576, 0.9983], ["Ga", 0.5316, 0.7081, 0.998], ["In", 0.7633, 0.4909, 0.0107], ["O", 0.887, 0.0323, 0.6051], ["Ta", 0.2747, 0.2498, 0.6219], ["Ta", 0.5727, 0.5386, 0.59], ["Si", 0.6679, 0.703, 0.846], ["O", 0.3155, 0.8788, 0.6315], ["O", 0.2133, 0.1503, 0.7353], ["O", 0.5123, 0.4963, 0.8905], ["O", 0.0713, 0.6336, 0.7103], ["Si", 0.2654, 0.4417, 0.7671], ["Si", 0.3132, 0.3197, 0.525], ["O", 0.9035, 0.1953, 0.4851], ["O", 0.0982, 0.1291, 0.4506], ["O", 0.3965, 0.307, 0.6545], ["O", 0.9595, 0.4709, 0.6092], ["O", 0.3377, 0.5078, 0.9558], ["Si", 0.0128, 0.3759, 0.641], ["O", 0.0954, 0.7408, 0.8897], ["O", 0.6148, 0.254, 0.6366], ["O", 0.1647, 0.5096, 0.8975], ["O", 0.1539, 0.3584, 0.6373], ["O", 0.1476, 0.6569, 0.6064], ["O", 0.8676, 0.8121, 0.9775], ["O", 0.6014, 0.6006, 0.5369], ["O", 0.3904, 0.3781, 0.7597], ["O", 0.5691, 0.3442, 0.7089], ["O", 0.3678, 0.1312, 0.5915], ["Ta", 0.65, 0.1492, 0.9227], ["O", 0.2497, 0.7767, 0.7723], ["O", 0.9146, 0.6418, 0.9324], ["Si", 0.4886, 0.6335, 0.8989], ["O", 0.1574, 0.3707, 0.7457], ["O", 0.2356, 0.4327, 0.8154], ["Si", 0.6465, 0.252, 0.5891], ["O", 0.9808, 0.4258, 0.6853], ["Ta", 0.8846, 0.624, 0.6061], ["O", 0.1605, 0.863, 0.7051], ["Si", 0.333, 0.0743, 0.7426], ["O", 0.8098, 0.2028, 0.931], ["O", 0.7983, 0.0882, 0.7005], ["O", 0.5491, 0.69, 0.9396], ["O", 0.6424, 0.0318, 0.9605], ["O", 0.0216, 0.3779, 0.5165], ["O", 0.7849, 0.235, 0.5818], ["O", 0.3706, 0.4272, 0.4401], ["O", 0.2672, 0.8816, 0.9415], ["O", 0.8757, 0.3644, 0.9804], ["Si", 0.9691, 0.915, 0.6022], ["Ta", 0.0173, 0.5821, 0.8923], ["O", 0.7286, 0.6742, 0.4729], ["O", 0.2989, 0.6863, 0.6714], ["O", 0.9732, 0.5889, 0.8395], ["Ta", 0.7572, 0.6936, 0.9407], ["O", 0.9535, 0.247, 0.6343], ["O", 0.7309, 0.507, 0.947], ["O", 0.8986, 0.7912, 0.6059], ["O", 0.8762, 0.5576, 0.7402], ["Si", 0.2393, 0.8899, 0.8002], ["O", 0.7209, 0.6044, 0.6049], ["Si", 0.4917, 0.9249, 0.4903], ["O", 0.5135, 0.5761, 0.4669], ["O", 0.2876, 0.6326, 0.4763], ["O", 0.3357, 0.3649, 0.889], ["O", 0.2744, 0.5685, 0.7473], ["Ta", 0.5082, 0.3365, 0.8685], ["Ta", 0.1665, 0.9112, 0.5316], ["O", 0.5992, 0.3806, 0.5719], ["O", 0.7022, 0.6262, 0.8072], ["Ta", 0.2156, 0.7042, 0.7193], ["Si", 0.9532, 0.5587, 0.7001], ["Si", 0.1181, 0.2372, 0.756], ["Si", 0.4497, 0.1175, 0.5524], ["O", 0.078, 0.9282, 0.6324], ["O", 0.5308, 0.7046, 0.8587], ["O", 0.2542, 0.3182, 0.5685], ["Si", 0.7577, 0.9187, 0.8769], ["O", 0.915, 0.7565, 0.7908], ["O", 0.1323, 0.2153, 0.8042], ["O", 0.6915, 0.2231, 0.7636], ["O", 0.2117, 0.2916, 0.4906], ["O", 0.3477, 0.0059, 0.701], ["O", 0.8618, 0.4356, 0.4533], ["Si", 0.5345, 0.3457, 0.6622], ["O", 0.4123, 0.2186, 0.5198], ["O", 0.4405, 0.9887, 0.5303], ["O", 0.1847, 0.3451, 0.9495], ["O", 0.6908, 0.6708, 0.9953], ["O", 0.3925, 0.904, 0.4536], ["O", 0.1488, 0.2134, 0.8879], ["Si", 0.1636, 0.2068, 0.9368], ["Ta", 0.219, 0.9629, 0.6643], ["Ta", 0.2902, 0.7167, 0.6107], ["O", 0.5092, 0.1858, 0.8923], ["O", 0.7083, 0.8398, 0.8392], ["O", 0.5441, 0.7957, 0.5004], ["Ta", 0.5326, 0.2883, 0.7615], ["O", 0.8403, 0.4126, 0.806], ["O", 0.0349, 0.5875, 0.4657], ["Ta", 0.9402, 0.8995, 0.8106], ["O", 0.8568, 0.0109, 0.7808], ["O", 0.2741, 0.1273, 0.9489], ["O", 0.5512, 0.4757, 0.6434], ["O", 0.1997, 0.1262, 0.6478], ["Ta", 0.9394, 0.5066, 0.5007], ["O", 0.8991, 0.9216, 0.8653], ["O", 0.7018, 0.0462, 0.8787], ["O", 0.0201, 0.9025, 0.5561], ["O", 0.5786, 0.0133, 0.4657], ["O", 0.001, 0.1815, 0.5603], ["O", 0.5588, 0.3529, 0.8153], ["O", 0.1004, 0.9301, 0.8045], ["O", 0.1154, 0.657, 0.9762], ["O", 0.8959, 0.9244, 0.4504], ["O", 0.898, 0.5951, 0.5456], ["Ta", 0.805, 0.3704, 0.9244], ["O", 0.3489, 0.6699, 0.8989], ["Ta", 0.8304, 0.1452, 0.747], ["O", 0.8895, 0.6259, 0.6633], ["Si", 0.3744, 0.5248, 0.4771], ["O", 0.3168, 0.9956, 0.7825], ["O", 0.271, 0.8147, 0.5604], ["O", 0.4246, 0.6184, 0.5947], ["Ta", 0.8552, 0.5623, 0.7966], ["O", 0.6746, 0.3315, 0.889], ["O", 0.7361, 0.6452, 0.8841], ["O", 0.5883, 0.2648, 0.9628], ["O", 0.935, 0.4276, 0.8978], ["O", 0.3769, 0.2294, 0.8324], ["Si", 0.6028, 0.6662, 0.4944], ["Si", 0.264, 0.4373, 0.9235], ["O", 0.3693, 0.4499, 0.5182], ["Ta", 0.2324, 0.2835, 0.8433], ["O", 0.153, 0.852, 0.4816], ["Si", 0.9054, 0.172, 0.5965], ["O", 0.5841, 0.1446, 0.5653], ["O", 0.9847, 0.2125, 0.7421], ["O", 0.2792, 0.8715, 0.8474], ["O", 0.453, 0.1486, 0.7518], ["Ta", 0.0541, 0.2022, 0.5068], ["O", 0.1706, 0.0752, 0.5243], ["Ta", 0.2463, 0.7958, 0.8962], ["O", 0.7342, 0.8483, 0.9184], ["O", 0.0518, 0.1653, 0.9635]]}, "structure_after_r2scan": {"lattice_angstrom": [[11.355, 0.0, 0.0], [0.0, 11.355, 0.0], [0.0, 0.0, 33.337]], "sites_fractional": [["Ga", 0.998, 0.9972, 0.4244], ["In", 0.2264, 0.2391, 0.4302], ["Ga", 0.9787, 0.5072, 0.4174], ["In", 0.2484, 0.7579, 0.4377], ["Ga", 0.4883, 0.9856, 0.419], ["In", 0.7964, 0.256, 0.4329], ["Ga", 0.4839, 0.4888, 0.4113], ["In", 0.7754, 0.7855, 0.4335], ["P", 0.1068, 0.3743, 0.3845], ["P", 0.3785, 0.1319, 0.3863], ["P", 0.119, 0.8667, 0.3852], ["P", 0.3798, 0.6408, 0.3813], ["P", 0.625, 0.3591, 0.3877], ["P", 0.8876, 0.1272, 0.3804], ["P", 0.6167, 0.8654, 0.3833], ["P", 0.8742, 0.6438, 0.3817], ["Ga", 0.9988, 0.2512, 0.3392], ["In", 0.248, 0.997, 0.3421], ["Ga", 0.0037, 0.7532, 0.3401], ["In", 0.2488, 0.5024, 0.3417], ["Ga", 0.5008, 0.2489, 0.3415], ["In", 0.7469, 0.9989, 0.3413], ["Ga", 0.5011, 0.75, 0.3389], ["In", 0.7474, 0.4989, 0.342], ["P", 0.1144, 0.125, 0.298], ["P", 0.3856, 0.375, 0.298], ["P", 0.1144, 0.625, 0.298], ["P", 0.3856, 0.875, 0.298], ["P", 0.6144, 0.125, 0.298], ["P", 0.8856, 0.375, 0.298], ["P", 0.6144, 0.625, 0.298], ["P", 0.8856, 0.875, 0.298], ["Ga", 0.0, 0.0, 0.2555], ["In", 0.25, 0.25, 0.2555], ["Ga", 0.0, 0.5, 0.2555], ["In", 0.25, 0.75, 0.2555], ["Ga", 0.5, 0.0, 0.2555], ["In", 0.75, 0.25, 0.2555], ["Ga", 0.5, 0.5, 0.2555], ["In", 0.75, 0.75, 0.2555], ["P", 0.1144, 0.375, 0.2129], ["P", 0.3856, 0.125, 0.2129], ["P", 0.1144, 0.875, 0.2129], ["P", 0.3856, 0.625, 0.2129], ["P", 0.6144, 0.375, 0.2129], ["P", 0.8856, 0.125, 0.2129], ["P", 0.6144, 0.875, 0.2129], ["P", 0.8856, 0.625, 0.2129], ["Ga", 0.0, 0.25, 0.1703], ["In", 0.25, 0.0, 0.1703], ["Ga", 0.0, 0.75, 0.1703], ["In", 0.25, 0.5, 0.1703], ["Ga", 0.5, 0.25, 0.1703], ["In", 0.75, 0.0, 0.1703], ["Ga", 0.5, 0.75, 0.1703], ["In", 0.75, 0.5, 0.1703], ["P", 0.1144, 0.125, 0.1277], ["P", 0.3856, 0.375, 0.1277], ["P", 0.1144, 0.625, 0.1277], ["P", 0.3856, 0.875, 0.1277], ["P", 0.6144, 0.125, 0.1277], ["P", 0.8856, 0.375, 0.1277], ["P", 0.6144, 0.625, 0.1277], ["P", 0.8856, 0.875, 0.1277], ["Ga", 0.9996, 0.0005, 0.0844], ["In", 0.2533, 0.2473, 0.083], ["Ga", 0.0088, 0.4916, 0.0869], ["In", 0.2508, 0.7555, 0.0827], ["Ga", 0.501, 0.9987, 0.0848], ["In", 0.7539, 0.2421, 0.0851], ["Ga", 0.4961, 0.5032, 0.0872], ["In", 0.7506, 0.748, 0.0842], ["P", 0.1153, 0.3739, 0.0402], ["P", 0.3814, 0.1092, 0.0395], ["P", 0.1122, 0.8835, 0.0391], ["P", 0.3885, 0.622, 0.0408], ["P", 0.6107, 0.3756, 0.0475], ["P", 0.8776, 0.1102, 0.039], ["P", 0.6096, 0.8708, 0.0418], ["P", 0.8991, 0.6184, 0.0478], ["Ga", 0.9863, 0.2487, 0.0009], ["In", 0.2233, 0.0106, 0.9882], ["Ga", 0.0008, 0.7408, 0.0007], ["In", 0.2207, 0.5353, 0.9997], ["Ga", 0.5057, 0.2417, 0.0078], ["In", 0.762, 0.9579, 0.9947], ["Ga", 0.5325, 0.7145, 0.9994], ["In", 0.7633, 0.4878, 0.0106], ["O", 0.8474, 0.0096, 0.5996], ["Ta", 0.2396, 0.2294, 0.6218], ["Ta", 0.5387, 0.5153, 0.5907], ["Si", 0.6546, 0.7042, 0.8474], ["O", 0.2816, 0.8537, 0.6306], ["O", 0.1638, 0.1567, 0.7322], ["O", 0.4933, 0.5176, 0.8913], ["O", 0.0391, 0.6014, 0.7109], ["Si", 0.2294, 0.437, 0.7674], ["Si", 0.2908, 0.3048, 0.5259], ["O", 0.8835, 0.1851, 0.4823], ["O", 0.0847, 0.1179, 0.4509], ["O", 0.3614, 0.2812, 0.6555], ["O", 0.92, 0.444, 0.6081], ["O", 0.3276, 0.5015, 0.9505], ["Si", 0.9744, 0.3496, 0.64], ["O", 0.0705, 0.7353, 0.8839], ["O", 0.5815, 0.2339, 0.6381], ["O", 0.1589, 0.515, 0.8922], ["O", 0.116, 0.3362, 0.6366], ["O", 0.1115, 0.6284, 0.6062], ["O", 0.8671, 0.8093, 0.9757], ["O", 0.5756, 0.584, 0.5385], ["O", 0.349, 0.3726, 0.7541], ["O", 0.5317, 0.3215, 0.7113], ["O", 0.3301, 0.1088, 0.5913], ["Ta", 0.6319, 0.1512, 0.9216], ["O", 0.2073, 0.7836, 0.7652], ["O", 0.9121, 0.6329, 0.9303], ["Si", 0.4709, 0.6544, 0.9019], ["O", 0.1108, 0.3739, 0.7495], ["O", 0.2178, 0.4167, 0.8161], ["Si", 0.6109, 0.2307, 0.5905], ["O", 0.9406, 0.3997, 0.6843], ["Ta", 0.8519, 0.6002, 0.6051], ["O", 0.1031, 0.8334, 0.6949], ["Si", 0.2788, 0.072, 0.7379], ["O", 0.7923, 0.1993, 0.9293], ["O", 0.7544, 0.1107, 0.7014], ["O", 0.5381, 0.7006, 0.9422], ["O", 0.6266, 0.0358, 0.9602], ["O", 0.001, 0.363, 0.5164], ["O", 0.7487, 0.2171, 0.5811], ["O", 0.3572, 0.4141, 0.4394], ["O", 0.209, 0.9105, 0.934], ["O", 0.8773, 0.3555, 0.9794], ["Si", 0.9277, 0.8921, 0.5935], ["Ta", 0.006, 0.5742, 0.8867], ["O", 0.7079, 0.6647, 0.4749], ["O", 0.264, 0.662, 0.6706], ["O", 0.9541, 0.5697, 0.8346], ["Ta", 0.7591, 0.6927, 0.941], ["O", 0.9174, 0.2199, 0.633], ["O", 0.7321, 0.5042, 0.9475], ["O", 0.8613, 0.7689, 0.6027], ["O", 0.8374, 0.5364, 0.7387], ["Si", 0.1925, 0.8905, 0.7956], ["O", 0.6892, 0.5761, 0.6062], ["Si", 0.4692, 0.909, 0.4911], ["O", 0.4973, 0.5606, 0.4679], ["O", 0.2715, 0.6172, 0.4758], ["O", 0.3287, 0.3606, 0.8833], ["O", 0.2379, 0.5687, 0.7519], ["Ta", 0.5109, 0.3601, 0.8694], ["Ta", 0.1289, 0.891, 0.5309], ["O", 0.5617, 0.3577, 0.5724], ["O", 0.6747, 0.6203, 0.8093], ["Ta", 0.1759, 0.6884, 0.7168], ["Si", 0.9184, 0.5337, 0.6991], ["Si", 0.0747, 0.2379, 0.7584], ["Si", 0.4163, 0.0961, 0.5533], ["O", 0.0473, 0.9093, 0.6187], ["O", 0.5213, 0.7246, 0.8625], ["O", 0.2315, 0.3066, 0.5694], ["Si", 0.7472, 0.9213, 0.8777], ["O", 0.88, 0.7397, 0.7902], ["O", 0.1059, 0.2096, 0.8054], ["O", 0.6372, 0.2048, 0.7711], ["O", 0.1904, 0.2778, 0.4914], ["O", 0.2825, 0.988, 0.6996], ["O", 0.8492, 0.4284, 0.452], ["Si", 0.4988, 0.3229, 0.6644], ["O", 0.3857, 0.1997, 0.5208], ["O", 0.4088, 0.9689, 0.5304], ["O", 0.1688, 0.3434, 0.9413], ["O", 0.6902, 0.6686, 0.9944], ["O", 0.3778, 0.8909, 0.4521], ["O", 0.1651, 0.183, 0.8863], ["Si", 0.1745, 0.201, 0.9346], ["Ta", 0.1725, 0.9386, 0.6582], ["Ta", 0.2533, 0.691, 0.6096], ["O", 0.5021, 0.2014, 0.8864], ["O", 0.7059, 0.8384, 0.8387], ["O", 0.5183, 0.7791, 0.5019], ["Ta", 0.4791, 0.2697, 0.7642], ["O", 0.8009, 0.4026, 0.8072], ["O", 0.024, 0.576, 0.4672], ["Ta", 0.8937, 0.8882, 0.8076], ["O", 0.8103, 0.9954, 0.7759], ["O", 0.2917, 0.143, 0.9529], ["O", 0.5144, 0.4522, 0.6439], ["O", 0.156, 0.105, 0.644], ["Ta", 0.9231, 0.4939, 0.5001], ["O", 0.8844, 0.9328, 0.8635], ["O", 0.6782, 0.0425, 0.8785], ["O", 0.9706, 0.8766, 0.5465], ["O", 0.5606, 0.9983, 0.4691], ["O", 0.9662, 0.1658, 0.5584], ["O", 0.5202, 0.3683, 0.8148], ["O", 0.0524, 0.9229, 0.7998], ["O", 0.1176, 0.6635, 0.9748], ["O", 0.8832, 0.9167, 0.4497], ["O", 0.872, 0.5774, 0.5451], ["Ta", 0.8049, 0.3678, 0.9246], ["O", 0.3335, 0.698, 0.9027], ["Ta", 0.7821, 0.1449, 0.7506], ["O", 0.8624, 0.6064, 0.6622], ["Si", 0.3579, 0.5091, 0.477], ["O", 0.2631, 0.0027, 0.7798], ["O", 0.2279, 0.7907, 0.5605], ["O", 0.3895, 0.5958, 0.5941], ["Ta", 0.8238, 0.5499, 0.7953], ["O", 0.6721, 0.3519, 0.8878], ["O", 0.7281, 0.6478, 0.8845], ["O", 0.5668, 0.2673, 0.9599], ["O", 0.935, 0.4166, 0.8965], ["O", 0.3607, 0.2096, 0.815], ["Si", 0.582, 0.652, 0.4964], ["Si", 0.2539, 0.435, 0.9172], ["O", 0.351, 0.4325, 0.5178], ["Ta", 0.2294, 0.2622, 0.8391], ["O", 0.1355, 0.8393, 0.48], ["Si", 0.8694, 0.1507, 0.5937], ["O", 0.5496, 0.1205, 0.5681], ["O", 0.9374, 0.2135, 0.7506], ["O", 0.2397, 0.8694, 0.8417], ["O", 0.4048, 0.1377, 0.7416], ["Ta", 0.0305, 0.1883, 0.5061], ["O", 0.1373, 0.056, 0.526], ["Ta", 0.2139, 0.8065, 0.893], ["O", 0.7293, 0.8501, 0.9193], ["O", 0.0681, 0.1519, 0.9644]]}, "definitions": "The barrier for holes is the channel's valence edge less the insulator's, and that for electrons is the insulator's conduction edge less the channel's. By our own rule, the glass's valence edge passes over one filled level for every 20 anions, which in oxides usually puts it 0.2 to 0.7 eV under the highest, and with nitrogen can put it further. Its conduction edge passes over up to as many empty levels that are spread over fewer than ten atoms.", "run_times": ["r²SCAN and HSE06 on the channel's crystal in our DFT code (8 atoms): 85 s on 16 vCPUs (Intel Xeon).", "melt, quench and vibrations of the glass with PET-MAD, 6 runs (104 atoms): 1,718 to 2,191 s each on 4 vCPUs (AMD EPYC).", "r²SCAN relaxation of the glass in our DFT code, 6 runs (104 atoms): 182 to 539 s each on 16 vCPUs (AMD EPYC, Intel Xeon).", "levels of the glass in our DFT code, once with HSE06 and twice with dielectric-dependent PBE0, 6 runs (104 atoms): 229 to 577 s each on 16 vCPUs (AMD EPYC, Intel Xeon).", "melt and quench of the insulator on the channel with PET-MAD, 10 runs (230 atoms): 535 to 1,407 s each on 16 vCPUs (AMD EPYC, Intel Xeon).", "r²SCAN relaxation of the stack in our DFT code, 10 runs (230 atoms): 149 to 795 s each on 16 vCPUs (AMD EPYC, Intel Xeon)."]}